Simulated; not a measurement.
{"formula": "Ca3YZr2N6", "space_group": "C2/m", "property": "plasma frequency and Fermi velocity", "method": {"name": "r²SCAN", "program": "The DFT code and BoltzTraP2 26.3.1", "known_error": "In our tests on 28 metals, its plasma frequencies missed the measured ones by 13% in the median and were mostly too high, most of all in the magnets Fe and FeSn, at 1.7 and 2.6 times the measured."}, "notes": ["BoltzTraP2 interpolated the bands from 366 irreducible k-points. The sums over the Fermi surface are at 300 K, without spin–orbit coupling. The plasma frequency is Drude's, unscreened. All electrons are taken to have one mean free path λ, which isn't calculated. Correlations that make electrons heavier are left out."], "values": {"plasma_frequency_eV": 2.42, "rms_fermi_velocity_1e5_m_per_s": 2.47, "resistivity_times_mean_free_path_1e-16_ohm_m2": 23.0, "lowest_plasma_frequency_eV": 2.31, "highest_plasma_frequency_eV": 2.51, "resistivity_times_mean_free_path_along_best_axis_1e-16_ohm_m2": 21.7, "resistivity_times_mean_free_path_along_worst_axis_1e-16_ohm_m2": 23.8}, "structure": {"cell": {"a": 5.837, "b": 10.113, "c": 5.951, "beta": 109.12}, "sites": [["Ca", "2a", 0, 0, 0], ["Ca", "4g", 0, 0.333, 0], ["Y", "2d", 0, 0.5, 0.5], ["Zr", "4h", 0, 0.167, 0.5], ["N", "4i", 0.2243, 0, 0.7207], ["N", "8j", 0.2477, 0.3253, 0.7189]], "relaxed_in": "r²SCAN", "starting_structure": "a calculated one from the Alexandria database"}, "ground_state": {"method": "r²SCAN", "program": "dft", "energy_above_hull_meV_per_atom": 60, "magnetic_order": "none"}, "notes_on_the_results": {"notes": ["The plasma frequency is 2.51 eV at 2° from a, 2.45 along b and 2.31 at 2° from the normal to the ab plane, with a root mean square of 2.42. On their own k-mesh, these sums have 0.51 states per eV and atom at the Fermi level.", "The resistivity times λ is 21.7 × 10⁻¹⁶ Ω m² at 2° from a, 23.4 along b and 23.8 at 2° from the normal to the ab plane, with a harmonic mean of 23.0.", "The remaining notes are on the crystal's structure and ground state.", "The ground state's Fermi level lies about 0.5 eV below a gap of about 1.2 eV, with 1 hole between them for every 12 atoms."]}, "run_times": {"this_property": ["r²SCAN single point with band energies, 3 runs (12 atoms, 294 k-points): from 11 s (bands at 150 k-points) to 17 s (bands at 320 k-points) on 16 vCPUs (AMD EPYC), summing to 42 s.", "BoltzTraP2, band interpolation and Boltzmann transport, 2 runs (12 atoms, 6 bands): 4 s (150 irreducible k-points) and 4 s (366 irreducible k-points) on 4 vCPUs (AMD EPYC).", "Together these used 12 vCPU-minutes."]}}